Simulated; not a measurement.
{"property": "hyperfine couplings of a paramagnetic defect, as ESR and ENDOR would see them", "host": "β-Ga₂O₃", "formula": "Ga2O3", "defect": "Li on a site of Ga next to a vacancy of O", "symbol": "Li_Ga–v_O", "charge": 2, "spin_S": "1", "lies_on": "site 1 of Ga's 2 kinds (4 O at a mean 1.84 Å in the crystal) and site 1 of O's 3 kinds (3 Ga at a mean 1.91 Å in the crystal)", "method": "Every coupling is calculated by DFT, and not measured, in the plane-wave PAW program VASP 6.6.1 (a patched build), with the tensors as in Szász, Hornos, Marsman and Gali (Phys. Rev. B 88, 075202). Each is under its method's name: the screened hybrid HSE06; DD-PBE0, an unscreened hybrid with a share of 1/ε∞ = 0.265 of exact exchange (with ε∞ from r²SCAN in our DFT code); the meta-GGA r²SCAN; or the GGA PBEsol. With less exact exchange a trapped carrier tends to spread further. The cell has 170 sites, on r²SCAN's lattice from our DFT code, with the Γ point alone, a cutoff of 435 eV and the PAW files Ga_d_GW, Li_sv_GW and O. The starting structure and the spin came from an earlier search over sites, shapes and spins, in r²SCAN and HSE06 in our DFT code. HSE06 relaxed it at that spin, aiming at forces under 0.05 eV/Å. Each method was then made self-consistent at that one structure and spin, from HSE06's orbitals. The contact term includes VASP's perturbative term for the core's polarisation at O, which VASP finds with a GGA's potential in every method. It leaves out the frozen core's polarisation at Ga. No zero-field splitting is given, since this method can't give one for spins on heavier atoms or on separate anions. The calculation is scalar-relativistic, with no spin–orbit coupling, and so has no g shift and no orbital term. It has no vibrations either. Nuclear spins, moments and abundances are from EasySpin's table, after Stone (IAEA INDC(NDS)-0658 and 0650).", "lab_check": "For nuclei other than transition-metal guests' own, the method passed its check against 73 measured couplings of 45 centres: HSE06's median error in a coupling's size was 7%, with 65 within 30%. DD-PBE0's was 7%, r²SCAN's 10% and PBEsol's 19%. HSE06's median error in 16 measured quadrupole couplings' sizes was 8%, and 58 of 71 centres had the point group of their source's model. Signs weren't checked, and many of the measured values were read from abstracts or from others' tables. Another 8 measured centres have no finished calculation.", "known_error": "In tests in HSE06 on a few centres, the largest coupling of the atom with the most spin changed by up to 7% in a cell twice as large (5 centres, in SiC, AlN, Si₃N₄ and HfO₂), by up to 3% with a higher cutoff and finer grids (9 centres), and by under 1% when relaxed further (10). In the first two of those tests, weaker couplings changed by up to 11% and 6%. All of those were at the Γ point. For five more centres in smaller cells of InGaZnO₄, In₂O₃ and ZnO, three of them at a mean-value point, the higher cutoff and finer grids changed none by over 4%. In narrower gaps the spin reaches further, and the errors are larger: for Se⁺ in Si, in PBEsol, 512 sites on a mesh changed the nearest Si's coupling by about 20%, and a weaker one by over a factor of two. Each PAW file was tested on a few small radicals or free ions, against all-electron X2C in PySCF in the same functional, with the coupling's operator by our own code. Each isotope below has VASP's error in a for the worst test with s-like spin, and for the worst with pure p or d spin, whose a comes from polarisation alone, where there was such a test. Those errors are percentages of the all-electron HSE06 value, and a positive one lies on the side away from zero. With p or d spin, much of r²SCAN's and PBEsol's difference from HSE06 in a is this error in the core's treatment, so b and the atoms' spins compare the functionals more fairly. The field gradients weren't tested in that way. Quadrupole couplings of B, Zn, Ga, Ge and In may be somewhat off. Searching 61 defects again, with three times the random moves, found a lower state at 7 of their 183 stable charges (4%).", "definitions": "Couplings are for H = S·A·I, with the state's whole spin S, and include the sign of the isotope's magnetic moment. The isotropic part a is the contact term. The axial part b is half of the dipolar principal value of largest size, so an axial tensor has a + 2b along its axis and a − b across it. At g = 2, 28.0 MHz splits a line by 1 mT. Vzz is the electric field gradient's principal value of largest size, and η is |Vxx − Vyy|/|Vzz|. In the methods other than HSE06, b and Vzz are from the principal values whose axes lie nearest to HSE06's. An atom's spin is the net spin, in electrons, of all the space that is nearer to it than to any other atom, so a vacancy's is shared among its neighbours. The parts by angular momentum are those within its PAW sphere, which misses much of a diffuse orbital and can take in some of a neighbour's. Places are in Å from the defect's middle. They and the axes are in the Cartesian frame of the primitive cell below. A small v is a vacancy.", "notes": ["The quadrupole coupling of Li may be somewhat too large. "], "structure_in_HSE06": {"in_words": "One Li lies 0.45 Å from a 4-fold site of Ga, with 3 O at 1.76 to 1.84 Å. A 3-fold site of O is empty, 2.28 Å from the Li.", "atoms_as_element_x_y_z_spin": ["Li 0.25 0.00 1.11 -0.01", "O -1.23 0.01 2.08 0.00", "O 1.22 -1.56 1.04 0.80", "O 1.21 1.57 1.05 0.80", "Ga 0.17 1.70 -2.49 0.00", "Ga 0.17 -1.71 -2.50 0.00", "O 0.31 -0.01 -3.56 0.00"]}, "spin_on_all_atoms_by_element": {"HSE06": {"Ga": -0.04, "Li": -0.01, "O": 2.05}, "DD-PBE0": {"Ga": -0.04, "Li": -0.01, "O": 2.05}, "r²SCAN": {"Ga": -0.05, "Li": -0.01, "O": 2.06}, "PBEsol": {"Ga": -0.03, "Li": 0.0, "O": 2.04}}, "isotopes": {"⁷Li": {"I": "3/2", "γ/2π_MHz/T": 16.548, "Q_barn": -0.04, "natural_abundance_percent": 92.41, "tests_on_radicals": {"with s-like spin": {"all_electron_a_in_HSE06_MHz": 385, "VASP's_error_percent": {"HSE06": -5, "r²SCAN": -7, "PBEsol": -4}}}}, "¹⁷O": {"I": "5/2", "γ/2π_MHz/T": -5.774, "Q_barn": -0.0256, "natural_abundance_percent": 0.038, "tests_on_radicals": {"with s-like spin": {"all_electron_a_in_HSE06_MHz": -275, "VASP's_error_percent": {"HSE06": 3, "r²SCAN": 15, "PBEsol": 6}}, "with pure p spin": {"all_electron_a_in_HSE06_MHz": -58.8, "VASP's_error_percent": {"HSE06": 5, "r²SCAN": 69, "PBEsol": 19}}, "VASP's_error_in_b_in_HSE06_percent": 2}}, "⁶⁹Ga": {"I": "3/2", "γ/2π_MHz/T": 10.248, "Q_barn": 0.171, "natural_abundance_percent": 60.108, "tests_on_radicals": {"with s-like spin": {"all_electron_a_in_HSE06_MHz": 1783, "VASP's_error_percent": {"HSE06": -1, "r²SCAN": -3, "PBEsol": 0}}, "with pure p spin": {"all_electron_a_in_HSE06_MHz": -310, "VASP's_error_percent": {"HSE06": 22, "r²SCAN": 31, "PBEsol": 5}}, "VASP's_error_in_b_in_HSE06_percent": -2}}}, "about_the_shells": "No symmetry was imposed on the runs. The approximate point group has those of the crystal's operations that keep the nearby atoms within 0.07 Å (0.2 Å in a flexible network, if its bonds match), and the main spins and their couplings within 15%, in HSE06 or on a mesh if one was run. Spins and tensors are averaged over it, since the supercell and its k-point often have less symmetry than the defect. Where they split like nuclei by more than that, the group found is too low. A shell is the nuclei of one element that lie about as far from the defect's middle and whose principal values match within about 5% of the largest, by symmetry or by chance. Its values are their mean, and its place, neighbours and axis are those of one of them. Only the defect's own atoms, those with the most spin and the most strongly coupled are given, and none that lies nearly as close to the defect's image in the next cell. The values are for one frozen structure, whose spin can be gathered on fewer atoms than ESR finds. A real centre that hops or tunnels between like distortions shows their average, and one on another of the host's sites may differ.", "approximate_point_group": "Cs", "shells": [{"nucleus": "⁷Li", "count": 1, "role": "the defect's own", "place_Å": "0.25 0.00 1.11", "from_the_nearest_atom_with_the_most_spin_Å": 1.84, "neighbours": "3 O at 1.76 to 1.84 Å", "spin_on_each_atom": {"HSE06": -0.006, "DD-PBE0": -0.006, "r²SCAN": -0.008, "PBEsol": -0.004}, "spin_in_its_sphere_in_HSE06": {"s": -0.001, "p": -0.002}, "isotropic_a_MHz": {"HSE06": -4.76, "DD-PBE0": -4.84, "PBEsol": -3.51}, "axial_b_MHz": {"HSE06": 1.88, "DD-PBE0": 1.91, "r²SCAN": 1.7, "PBEsol": 1.42}, "principal_values_in_HSE06_MHz": [-7.52, -5.77, -1.0], "axis_of_b_in_HSE06": "0.00 1.00 0.00", "quadrupole_coupling_eQVzz/h_MHz": {"HSE06": -0.4, "DD-PBE0": -0.4, "r²SCAN": -0.42, "PBEsol": -0.41}, "η_in_HSE06": 0.56}, {"nucleus": "¹⁷O", "count": 2, "role": "the one with the most spin in HSE06", "place_Å": "1.22 -1.56 1.04", "neighbours": "1 Li at 1.84 Å and 2 Ga at 1.89 to 2.02 Å", "spin_on_each_atom": {"HSE06": 0.801, "DD-PBE0": 0.812, "r²SCAN": 0.721, "PBEsol": 0.605}, "spin_in_its_sphere_in_HSE06": {"s": 0.013, "p": 0.652}, "isotropic_a_MHz": {"HSE06": -29.0, "DD-PBE0": -29.6, "r²SCAN": -48.8, "PBEsol": -14.9}, "core's_part_of_a_in_HSE06_MHz": 52.5, "axial_b_MHz": {"HSE06": -61.5, "DD-PBE0": -62.3, "r²SCAN": -56.0, "PBEsol": -46.0}, "principal_values_in_HSE06_MHz": [-152, 33.0, 31.9], "axis_of_b_in_HSE06": "-0.24 -0.06 0.97", "quadrupole_coupling_eQVzz/h_MHz": {"HSE06": -12.0, "DD-PBE0": -12.3, "r²SCAN": -10.3, "PBEsol": -7.52}, "η_in_HSE06": 0.51}, {"nucleus": "¹⁷O", "count": 2, "place_Å": "0.69 1.53 3.49", "from_the_nearest_atom_with_the_most_spin_Å": 2.5, "neighbours": "3 Ga at 1.86 to 2.02 Å", "spin_on_each_atom": {"HSE06": 0.154, "DD-PBE0": 0.147, "r²SCAN": 0.187, "PBEsol": 0.215}, "spin_in_its_sphere_in_HSE06": {"s": 0.005, "p": 0.138}, "isotropic_a_MHz": {"HSE06": -18.7, "DD-PBE0": -18.7, "r²SCAN": -21.9, "PBEsol": -13.6}, "core's_part_of_a_in_HSE06_MHz": 11.5, "axial_b_MHz": {"HSE06": -13.5, "DD-PBE0": -13.0, "r²SCAN": -15.9, "PBEsol": -17.3}, "principal_values_in_HSE06_MHz": [-45.7, -5.24, -5.12], "axis_of_b_in_HSE06": "-0.23 -0.02 0.97", "quadrupole_coupling_eQVzz/h_MHz": {"HSE06": 2.74, "DD-PBE0": 2.87, "r²SCAN": 2.06, "PBEsol": 1.72}, "η_in_HSE06": 0.13}, {"nucleus": "⁶⁹Ga", "count": 2, "place_Å": "0.15 -3.07 0.63", "from_the_nearest_atom_with_the_most_spin_Å": 1.89, "neighbours": "4 O at 1.83 to 1.89 Å", "spin_on_each_atom": {"HSE06": -0.006, "DD-PBE0": -0.006, "r²SCAN": -0.007, "PBEsol": -0.004}, "spin_in_its_sphere_in_HSE06": {"s": -0.004, "p": -0.01, "d": 0.004}, "isotropic_a_MHz": {"HSE06": -36.4, "DD-PBE0": -36.3, "r²SCAN": -36.9, "PBEsol": -32.6}, "axial_b_MHz": {"HSE06": 0.6, "DD-PBE0": 0.61, "r²SCAN": 0.67, "PBEsol": 0.7}, "principal_values_in_HSE06_MHz": [-37.5, -36.5, -35.2], "quadrupole_coupling_eQVzz/h_MHz": {"HSE06": 25.3, "DD-PBE0": 25.7, "r²SCAN": 22.3, "PBEsol": 19.3}, "η_in_HSE06": 0.88}, {"nucleus": "⁶⁹Ga", "count": 2, "place_Å": "3.22 -1.53 1.30", "from_the_nearest_atom_with_the_most_spin_Å": 2.02, "neighbours": "6 O at 1.92 to 2.06 Å", "spin_on_each_atom": {"HSE06": -0.006, "DD-PBE0": -0.006, "r²SCAN": -0.007, "PBEsol": -0.005}, "spin_in_its_sphere_in_HSE06": {"s": -0.003, "p": -0.006}, "isotropic_a_MHz": {"HSE06": -26.4, "DD-PBE0": -26.1, "r²SCAN": -27.9, "PBEsol": -27.3}, "axial_b_MHz": {"HSE06": -0.24, "DD-PBE0": -0.24, "r²SCAN": -0.3, "PBEsol": -0.25}, "principal_values_in_HSE06_MHz": [-26.9, -26.3, -26.0], "axis_of_b_in_HSE06": "0.91 0.35 -0.22", "quadrupole_coupling_eQVzz/h_MHz": {"HSE06": 11.3, "DD-PBE0": 11.3, "r²SCAN": 10.7, "PBEsol": 10.9}, "η_in_HSE06": 0.9}, {"nucleus": "⁶⁹Ga", "count": 1, "place_Å": "1.65 -0.01 3.92", "from_the_nearest_atom_with_the_most_spin_Å": 3.3, "neighbours": "4 O at 1.82 to 1.86 Å", "spin_on_each_atom": {"HSE06": -0.004, "DD-PBE0": -0.004, "r²SCAN": -0.004, "PBEsol": -0.002}, "spin_in_its_sphere_in_HSE06": {"s": -0.002, "p": -0.004, "d": 0.002}, "isotropic_a_MHz": {"HSE06": -20.4, "DD-PBE0": -19.6, "r²SCAN": -27.1, "PBEsol": -25.6}, "axial_b_MHz": {"HSE06": 0.41, "DD-PBE0": 0.41, "r²SCAN": 0.58, "PBEsol": 0.64}, "principal_values_in_HSE06_MHz": [-20.9, -20.8, -19.6], "axis_of_b_in_HSE06": "-0.16 0.00 0.99", "quadrupole_coupling_eQVzz/h_MHz": {"HSE06": -19.8, "DD-PBE0": -19.8, "r²SCAN": -19.3, "PBEsol": -19.2}, "η_in_HSE06": 0.64}, {"nucleus": "⁶⁹Ga", "count": 2, "place_Å": "1.63 3.05 3.98", "from_the_nearest_atom_with_the_most_spin_Å": 3.31, "neighbours": "4 O at 1.83 to 1.87 Å", "spin_on_each_atom": {"HSE06": -0.002, "DD-PBE0": -0.002, "r²SCAN": -0.002, "PBEsol": -0.001}, "spin_in_its_sphere_in_HSE06": {"s": -0.001, "p": -0.002, "d": 0.001}, "isotropic_a_MHz": {"HSE06": -9.6, "DD-PBE0": -9.2, "r²SCAN": -12.7, "PBEsol": -12.2}, "axial_b_MHz": {"HSE06": 0.28, "DD-PBE0": 0.28, "r²SCAN": 0.35, "PBEsol": 0.39}, "principal_values_in_HSE06_MHz": [-9.93, -9.82, -9.04], "axis_of_b_in_HSE06": "-0.12 0.33 0.94", "quadrupole_coupling_eQVzz/h_MHz": {"HSE06": 18.0, "DD-PBE0": 18.0, "r²SCAN": 17.8, "PBEsol": 17.9}, "η_in_HSE06": 0.72}, {"nucleus": "⁶⁹Ga", "count": 2, "place_Å": "-1.33 -1.47 3.36", "from_the_nearest_atom_with_the_most_spin_Å": 3.45, "neighbours": "6 O at 1.94 to 2.12 Å", "spin_on_each_atom": {"HSE06": -0.001, "DD-PBE0": -0.001, "r²SCAN": -0.002, "PBEsol": -0.001}, "spin_in_its_sphere_in_HSE06": {"s": -0.001, "p": -0.001}, "isotropic_a_MHz": {"HSE06": -6.19, "DD-PBE0": -5.95, "r²SCAN": -8.29, "PBEsol": -8.89}, "axial_b_MHz": {"HSE06": 0.22, "DD-PBE0": 0.22, "r²SCAN": 0.21, "PBEsol": 0.17}, "principal_values_in_HSE06_MHz": [-6.5, -6.31, -5.75], "axis_of_b_in_HSE06": "-0.64 -0.28 0.71", "quadrupole_coupling_eQVzz/h_MHz": {"HSE06": -20.1, "DD-PBE0": -20.2, "r²SCAN": -19.6, "PBEsol": -19.5}, "η_in_HSE06": 0.24}], "agreement_between_methods": {"about": "Each is against HSE06. The overlap is 1 − Σ|s − s′|/Σ(|s| + |s′|) over all atoms, and is 1 where their spins are the same. The counts and the mean are over the shells above that have a principal value of 5 MHz or more in HSE06, and the mean is of the changes' sizes, in the principal value whose axis lies nearest to that of HSE06's largest. DD-PBE0 has nearly HSE06's share of exact exchange in this host, so their agreement is little test.", "DD-PBE0": {"overlap_of_the_atoms'_spins": 0.99, "shells_with_the_same_sign_of_a": "8 of 8", "same_strongest_shell": true, "mean_change_in_the_largest_principal_value_percent": 2}, "r²SCAN": {"overlap_of_the_atoms'_spins": 0.92, "shells_with_the_same_sign_of_a": "7 of 7", "same_strongest_shell": true, "mean_change_in_the_largest_principal_value_percent": 18}, "PBEsol": {"overlap_of_the_atoms'_spins": 0.81, "shells_with_the_same_sign_of_a": "8 of 8", "same_strongest_shell": true, "mean_change_in_the_largest_principal_value_percent": 21}}, "host_crystal": {"space_group": "C2/m", "primitive_cell_Å": ["0.0000 3.0398 0.0000", "-1.3888 0.0000 5.6410", "6.1283 -1.5199 0.0022"], "supercell_matrix": [[-2, -2, -1], [-4, 1, 0], [1, -1, -2]], "nearest_image_Å": 12.6}, "run_times": ["a rough start in PBEsol or PBEsol+U, an HSE06 relaxation, and the couplings in HSE06 and then in the three other methods, in VASP (169 atoms): 7,345 s on 32 vCPUs (Intel Xeon)."]}